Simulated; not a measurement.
{"formula": "Sc2S2ICl", "space_group": "Pmm2", "property": "Bader charges", "method": {"name": "r²SCAN+rVV10, with Bader's analysis of the density", "program": "our DFT code", "known_error": "In our tests on over 100 crystals, our DFT code's and VASP's mean charges of an element differed by 0.01 e in the median, and by about 0.3 e at most, in perchlorates, where our DFT code's match a calculation with all the electrons."}, "notes": ["Sites are numbered by element in the order of the structure's list, and are given only where an element's atoms differ by 0.05 e or more.", "A Bader charge is not an oxidation state: in a salt it's usually smaller, and in an alloy it also counts how the atoms share the space.", "Our own script averages the atoms' charges, and gives any maximum of the density on a bond between two like atoms of a non-metal or metalloid to those atoms.", "The values leave out spin–orbit coupling.", "The remaining notes are on the crystal's structure and ground state.", "The gap in r²SCAN+rVV10 is typically 20 to 30% too narrow, by our tests.", "With spin–orbit coupling a gap in r²SCAN+rVV10 is usually too narrow, so it needn't be nearer the real one than the gap without."], "values": {"mean_charges_e": {"Sc": 1.89, "S": -1.25, "I": -0.57, "Cl": -0.71}, "charges_of_unlike_sites_e": {"Sc1": 1.93, "Sc2": 1.85}, "mean_basin_volumes_Å3": {"Sc": 10.2, "S": 28.9, "I": 46.7, "Cl": 32.1}}, "structure": {"cell": {"a": 3.788, "b": 5.084, "c": 8.148}, "sites": [["Sc", "1a", 0, 0, 0], ["Sc", "1d", 0.5, 0.5, 0.2504], ["S", "1b", 0, 0.5, 0.0368], ["S", "1c", 0.5, 0, 0.2163], ["I", "1b", 0, 0.5, 0.5123], ["Cl", "1c", 0.5, 0, 0.7955]], "relaxed_in": "r²SCAN+rVV10", "starting_structure": "a calculated one, made by putting other elements into a structure from the Materials Project or the Crystallography Open Database and relaxing it with the learned potential PET-OMat"}, "ground_state": {"method": "r²SCAN+rVV10", "program": "our DFT code", "energy_above_hull_meV_per_atom": 9, "magnetic_order": "none"}, "run_times": {"this_property": ["Our DFT code, r²SCAN+rVV10 single point with Bader charges (6 atoms, 252 k-points): 30 s on 4 vCPUs (Intel Xeon)."]}}